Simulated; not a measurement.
{"formula": "LaNi2Zn4", "space_group": "P4_2/mnm", "property": "plasma frequency and Fermi velocity", "method": {"name": "r²SCAN", "program": "The DFT code and BoltzTraP2 26.3.1", "known_error": "In our tests on 28 metals, its plasma frequencies missed the measured ones by 13% in the median and were mostly too high, most of all in the magnets Fe and FeSn, at 1.7 and 2.6 times the measured."}, "notes": ["BoltzTraP2 interpolated the bands from 4095 irreducible k-points. The sums over the Fermi surface are at 300 K, without spin–orbit coupling. The plasma frequency is Drude's, unscreened. All electrons are taken to have one mean free path λ, which isn't calculated. Correlations that make electrons heavier are left out."], "values": {"plasma_frequency_eV": 4.39, "rms_fermi_velocity_1e5_m_per_s": 5.01, "resistivity_times_mean_free_path_1e-16_ohm_m2": 13.7, "lowest_plasma_frequency_eV": 3.87, "highest_plasma_frequency_eV": 5.29, "resistivity_times_mean_free_path_along_best_axis_1e-16_ohm_m2": 9.84, "resistivity_times_mean_free_path_along_worst_axis_1e-16_ohm_m2": 17.1}, "structure": {"cell": {"a": 7.333, "c": 4.088}, "sites": [["La", "2a", 0, 0, 0], ["Ni", "4f", 0.2673, 0.2673, 0], ["Zn", "8i", 0.1536, 0.5882, 0]], "relaxed_in": "r²SCAN", "starting_structure": "a calculated one from the Alexandria database"}, "ground_state": {"method": "r²SCAN", "program": "dft", "energy_above_hull_meV_per_atom": 8, "magnetic_order": "none"}, "notes_on_the_results": {"notes": ["The plasma frequency is 3.87 eV in the ab plane and 5.29 along c, with a root mean square of 4.39. On their own k-mesh, these sums have 0.46 states per eV and atom at the Fermi level.", "The resistivity times λ is 17.1 × 10⁻¹⁶ Ω m² in the ab plane and 9.84 along c, with a harmonic mean of 13.7."]}, "run_times": {"this_property": ["r²SCAN single point with band energies (14 atoms, 192 k-points, bands at 48 k-points): 23 s on 4 vCPUs (AMD EPYC).", "r²SCAN single point with band energies, 14 runs (14 atoms, 192 k-points): from 11 s (bands at 110 k-points) to 51 s (bands at 1,024 k-points) on 16 vCPUs (AMD EPYC), summing to 7.3 min.", "BoltzTraP2, band interpolation and Boltzmann transport, 5 runs (14 atoms, 8 bands): from 5 s (48 irreducible k-points) to 24 s (1,555 irreducible k-points) on 4 vCPUs (AMD EPYC), summing to 51 s.", "BoltzTraP2, band interpolation and Boltzmann transport (14 atoms, 8 bands, 4,095 irreducible k-points): 83 s on 32 vCPUs (AMD EPYC).", "Together these used 2.8 vCPU-hours."]}}